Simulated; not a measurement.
{"formula": "KTaO3", "space_group": "Pm-3m", "property": "the optical frequencies, with the atoms that move in each", "method": {"name": "lattice dynamics at Γ, starting from the crystal as relaxed in AM05", "program": "VASP 6.6.1", "run_in": "AM05", "as_run": ["VASP calculated the vibrations at Γ from displacements in AM05, for the relaxed crystal."], "in_general": "The harmonic frequencies at the zone centre of the primitive cell are calculated in the ground state's own method and magnetic order, for a metal or an insulator. They leave out the longitudinal shift, anharmonicity and the rest of the zone, so they can't show that a crystal is stable. Against 15 or more crystals' measurements, r²SCAN's and HSE06's highest frequency was typically 2 or 3% off, more if soft. Our DFT code gives the force constants, or VASP the forces on displaced atoms, from which our own scripts take them. The scripts impose the crystal's symmetry and the acoustic sum rule, and find the modes."}, "notes": ["VASP calculated the vibrations at Γ from displacements in AM05, for the relaxed crystal."], "caution": "Some of these results are doubtful; see the notes after them.", "structure": {"cell": {"a": 3.99}, "sites": [["K", "1a", 0, 0, 0], ["Ta", "1b", 0.5, 0.5, 0.5], ["O", "3c", 0, 0.5, 0.5]], "relaxed_in": "AM05", "starting_structure": "a measured one from the Crystallography Open Database"}, "values": {"lowest_optical_vibration_at_Γ_in_cm⁻¹": 16, "highest_vibration_at_Γ_without_the_longitudinal_shift_in_cm⁻¹": 519}, "notes_on_the_results": {"notes": ["Optical vibrations at Γ in cm⁻¹, each with the element that has the largest share of its kinetic energy: 16 (×3, 71% O), 178 (×3, 82% K), 260 (×3, 100% O), 519 (×3, 100% O). In a polar crystal these are the transverse frequencies.", "The lowest frequency is too near zero to tell whether the crystal would distort, since for such a vibration a real one under 20 cm⁻¹ can't be told from an imaginary one.", "Each element's frequency in cm⁻¹, if one of its atoms moved in every primitive cell, all in step, with the other atoms held, as a root mean square over sites and directions: K 161, Ta 45 and O 337. That leaves out the forces between an atom and its own copies, the nearest 4.0 Å away, so an atom that moved alone could be far faster. The root mean square of all the frequencies at Γ, with the three acoustic ones as zero, is 271 cm⁻¹."], "on_the_method": {"caveats": ["The lowest frequency is too near zero to tell whether the crystal would distort, since for such a vibration a real one under 20 cm⁻¹ can't be told from an imaginary one."]}}, "run_times": {"this_calculation": ["VASP, AM05 forces in one displaced cell for Γ phonons, 4 runs (5 atoms, 256 k-points): 26 to 38 s each on 16 vCPUs (AMD EPYC), summing to 2.0 min."]}}